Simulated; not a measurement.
{"material": "amorphous B₆₀N₃₀C₁₀ at 2.279 g/cm³", "nominal_atomic_percent": {"B": 60.0, "C": 10.0, "N": 30.0}, "how_its_cells_were_made": "Learned potentials (NEPs) cooled 6 melts of about 100 atoms (starting temperature 3800 to 4200 K) at 8.3 to 130 K/ps, at the stated density. Of several coolings of each, the amorphous one of lowest energy was annealed by the learned potential PET-MAD. The amorphous ones were 6 from NEP89. VASP, in r²SCAN+rVV10 without spin, then relaxed each glass's atoms at 0 K. Springs hindered gas molecules from forming while it was hot, and where there is Si they also hinder any O from bonding to C or H. The density is an input. So fast a quench leaves far more dangling bonds than a real film has, and the composition may really crystallise or unmix.", "cell": "Number 1 of 6. One cell's values scatter about the glass's.", "atoms_in_the_cell": {"B": 60, "C": 10, "N": 30}, "structure": {"method": "A learned potential's quench, last relaxed in r²SCAN+rVV10 by our DFT code.", "cubic_cell_side_angstrom": 9.533, "positions_angstrom": {"B": [[4.42, 3.51, 3.78], [6.93, 7.1, 5.15], [3.97, 0.61, 5.64], [2.39, 8.62, 6.91], [2.97, 8.22, 1.87], [5.0, 3.5, 5.45], [4.35, 0.38, 8.01], [7.37, 2.78, 7.41], [9.13, 1.38, 4.99], [0.63, 8.0, 7.42], [9.47, 7.46, 4.92], [0.72, 5.11, 3.98], [3.14, 5.29, 3.81], [1.18, 5.62, 9.15], [1.83, 4.57, 1.7], [4.33, 4.85, 1.42], [0.42, 4.03, 8.83], [3.36, 3.9, 5.51], [7.53, 2.15, 4.88], [7.72, 2.07, 0.43], [8.94, 4.93, 5.47], [6.5, 3.09, 6.0], [4.71, 2.72, 6.97], [1.79, 5.87, 6.24], [1.5, 2.58, 6.62], [3.29, 7.93, 9.06], [8.3, 3.83, 8.36], [0.61, 1.88, 3.56], [1.64, 4.9, 7.7], [9.06, 5.74, 1.15], [6.29, 7.11, 7.52], [4.93, 9.24, 0.81], [4.66, 5.9, 5.87], [6.61, 9.23, 8.52], [8.78, 1.06, 1.69], [5.55, 3.02, 9.42], [7.74, 4.32, 6.5], [5.79, 2.05, 4.45], [2.16, 2.43, 3.99], [8.47, 1.52, 7.12], [7.92, 6.74, 3.0], [4.53, 0.07, 3.29], [2.37, 8.69, 4.26], [5.67, 5.79, 3.39], [2.25, 6.65, 8.47], [1.21, 7.43, 0.16], [7.09, 2.34, 3.3], [3.76, 2.85, 1.77], [3.03, 3.6, 8.91], [0.83, 0.01, 6.59], [8.03, 7.19, 9.12], [8.8, 2.85, 3.99], [0.17, 0.16, 3.8], [5.94, 1.57, 1.86], [0.72, 7.55, 2.57], [6.57, 5.86, 1.02], [8.85, 9.46, 8.88], [5.07, 5.0, 8.54], [6.15, 4.89, 5.92], [8.0, 8.65, 6.66]], "C": [[1.76, 3.32, 8.07], [4.46, 4.97, 2.96], [0.36, 1.45, 6.5], [0.62, 4.73, 0.78], [7.46, 1.88, 1.93], [5.82, 6.14, 4.85], [5.45, 5.81, 7.31], [9.48, 8.02, 8.89], [7.04, 3.0, 9.0], [3.17, 5.48, 5.41]], "N": [[6.69, 6.17, 2.43], [3.37, 8.87, 8.01], [6.92, 7.78, 6.41], [3.37, 2.61, 3.15], [5.02, 2.51, 1.16], [3.9, 8.26, 0.78], [9.14, 6.7, 2.25], [2.81, 9.17, 5.55], [1.67, 7.71, 1.55], [5.42, 0.31, 9.04], [0.52, 6.01, 5.23], [7.87, 5.95, 0.28], [8.69, 0.96, 0.25], [0.32, 0.72, 2.51], [4.5, 3.51, 8.37], [2.27, 2.91, 5.42], [8.07, 7.28, 4.3], [3.08, 4.0, 0.95], [0.89, 8.25, 3.93], [1.87, 5.03, 3.09], [4.3, 1.31, 6.92], [1.86, 7.2, 7.1], [5.29, 5.34, 0.45], [3.31, 8.77, 3.17], [5.32, 0.26, 2.09], [9.13, 4.26, 4.21], [4.85, 0.8, 4.52], [6.74, 7.8, 8.79], [7.84, 0.17, 7.69], [9.35, 8.39, 6.19]]}}, "density": {"method": "It's an input.", "g_per_cm3": 2.28}, "pressure": {"method": "The static pressure at that density, in r²SCAN+rVV10 by our DFT code.", "known_error": "It was within 1.5 GPa of VASP's in 19 films. It depends on the quench, and isn't a prediction of a deposited film's stress.", "gpa": -3.0}, "thermal_conductivity": {"method": "Calculated by the harmonic theory of Allen and Feldman, in r²SCAN+rVV10 without spin, by our plane-wave PAW DFT code. That relaxed the cell's atoms again at its volume, to 0.003 eV/Å, and found its force constants by perturbation theory, at 500 eV and the k-point (¼, ¼, ¼). They were interpolated to 4×4×4 wavevectors. The long-ranged forces of the Born charges are left out in this cell, and the levels there are smeared by 0.05 eV. A mode's diffusivity sums its couplings to the others by the heat flux, and we gave that sum's delta function a Gaussian's standard deviation of 2.3 meV, which is four spacings of the lower half of the modes. The modes have Bose–Einstein statistics, and the structure is frozen at every temperature. Anharmonicity, the long free paths of sound waves, any electrons' heat and a film's interfaces are left out.", "known_error": "It failed its check, and can read far too low. For 17 films of silicon nitride, silicon and carbon at room temperature, it gave a median 0.7 of the measured value, and 0.4 to 1.0 for eight in ten. It told them apart no better than one constant does. Hydrogenated silicon came out at a third of the measured value, and a bulk diamond-like carbon at under a tenth. Three carbon films read 0.8 to 1.5 at room temperature, and 0.4 to 0.9 at 100 K.", "cautions": ["Some of these results are doubtful; see the notes after them."], "at_300_k_w_per_m_k": 1.59, "along_x_y_and_z_at_300_k_w_per_m_k": [1.74, 1.08, 1.96], "by_temperature_w_per_m_k": {"100 K": 0.416, "150 K": 0.744, "200 K": 1.07, "250 K": 1.36, "300 K": 1.59, "400 K": 1.94, "500 K": 2.17, "600 K": 2.31}, "notes_on_the_results": {"cautions": ["In this cell, halving or doubling the Gaussian changes the value at 100 K by 21%.", "Its response to a field was very uneven, or off by over 10% by the program's estimate, so it was run again without the field."]}}, "run_times": ["r²SCAN+rVV10 relaxation, perturbation theory with a field and Allen–Feldman sums in our DFT code (100 atoms): 435 s on 16 vCPUs (AMD EPYC).", "r²SCAN+rVV10 relaxation, perturbation theory and Allen–Feldman sums in our DFT code (100 atoms): 324 s on 16 vCPUs (AMD EPYC)."]}